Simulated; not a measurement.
{"material": "amorphous La₆₉Hf₁₈Si₁₃ oxide", "nominal_atomic_percent": {"Hf": 6.78, "La": 25.99, "O": 62.34, "Si": 4.9}, "how_its_cells_were_made": "The learned potential PET-MAD-S 1.6 cooled 6 melts of about 100 atoms (starting temperature 3500 to 4000 K) at 79 to 230 K/ps, with its pressure corrected to DFT's, to 45% of their starting temperature, and then to 300 K in a few ps. VASP, in r²SCAN+rVV10 without spin, then relaxed each glass's atoms and volume at 0 K. Springs kept the hot anions from pairing. So fast a quench leaves more disorder than a real glass has, and the composition may really crystallise or unmix.", "cell": "Number 2 of 6. One cell's values scatter about the glass's.", "atoms_in_the_cell": {"Hf": 7, "La": 26, "O": 63, "Si": 5}, "structure": {"method": "A learned potential's quench, last relaxed in r²SCAN+rVV10 by our DFT code.", "cubic_cell_side_angstrom": 11.553, "positions_angstrom": {"Hf": [[3.22, 0.06, 0.81], [8.89, 3.79, 0.89], [1.7, 6.62, 0.12], [5.67, 5.82, 3.63], [5.79, 5.17, 6.64], [9.32, 5.48, 4.68], [4.9, 0.06, 3.76]], "La": [[3.66, 8.86, 6.03], [6.57, 11.36, 7.31], [3.83, 8.62, 2.45], [10.4, 11.32, 6.55], [0.18, 8.04, 4.35], [11.28, 10.71, 0.92], [7.27, 0.45, 0.9], [9.7, 5.41, 9.42], [9.19, 1.46, 9.62], [2.92, 4.75, 9.07], [4.03, 2.2, 6.29], [2.59, 5.32, 4.86], [7.19, 2.74, 3.94], [3.92, 3.49, 1.7], [0.79, 2.75, 0.01], [8.58, 8.2, 6.3], [0.57, 7.59, 7.94], [0.28, 3.1, 7.35], [10.69, 2.47, 3.54], [8.07, 8.55, 2.28], [2.16, 0.28, 9.05], [3.74, 8.65, 9.87], [8.18, 9.54, 10.11], [6.02, 6.08, 0.18], [1.57, 11.54, 3.89], [5.48, 2.38, 9.89]], "O": [[7.11, 9.63, 0.5], [0.99, 6.52, 2.15], [8.94, 10.83, 2.19], [8.74, 2.1, 2.0], [1.7, 3.96, 2.86], [11.18, 6.29, 11.22], [10.17, 3.31, 10.87], [4.62, 6.63, 8.09], [9.55, 11.26, 10.98], [1.74, 7.15, 6.01], [11.3, 0.88, 8.32], [3.94, 1.85, 0.05], [1.37, 0.49, 11.21], [9.39, 3.5, 8.15], [3.51, 7.51, 0.39], [7.55, 2.63, 11.2], [0.64, 8.62, 11.22], [7.09, 3.53, 6.69], [7.16, 6.51, 7.71], [0.26, 1.2, 2.06], [2.16, 6.89, 9.7], [0.27, 5.18, 8.5], [8.5, 1.36, 7.13], [4.86, 3.91, 7.92], [2.01, 10.29, 1.76], [3.81, 5.86, 2.9], [10.92, 8.99, 6.36], [8.82, 4.47, 2.98], [6.11, 7.29, 2.36], [2.13, 4.7, 0.02], [6.06, 4.37, 2.27], [5.87, 8.93, 7.59], [11.01, 4.2, 1.62], [4.51, 0.96, 8.15], [9.23, 0.77, 4.46], [3.32, 1.16, 2.73], [9.43, 3.43, 5.54], [2.4, 9.45, 8.07], [7.04, 0.31, 9.61], [4.74, 6.59, 5.41], [8.57, 10.13, 7.7], [3.44, 0.06, 5.28], [3.64, 10.74, 10.59], [2.33, 3.87, 6.59], [10.9, 10.34, 3.79], [5.95, 1.03, 5.27], [9.73, 8.51, 0.54], [4.99, 4.06, 4.96], [6.04, 1.36, 2.62], [5.13, 9.67, 4.28], [7.27, 5.67, 5.02], [9.86, 6.28, 6.5], [2.24, 9.12, 4.2], [9.42, 7.35, 3.96], [0.37, 1.45, 5.42], [1.83, 2.65, 9.22], [8.21, 5.46, 11.48], [11.4, 5.23, 4.1], [8.36, 9.85, 4.55], [10.08, 7.93, 9.55], [4.8, 4.44, 10.9], [6.22, 7.76, 9.91], [4.76, 10.69, 1.78]], "Si": [[10.77, 7.85, 11.06], [0.49, 5.02, 2.58], [8.57, 2.97, 6.86], [9.32, 10.89, 3.76], [6.0, 7.47, 8.32]]}}, "density": {"method": "The volume that VASP's r²SCAN+rVV10 gave after the learned potential's quench.", "known_error": "It was 4% from the measured density (root mean square) in 45 oxide glasses and dense films.", "g_per_cm3": 6.47}, "thermal_conductivity": {"method": "Calculated by the harmonic theory of Allen and Feldman, in r²SCAN+rVV10 without spin, by our plane-wave PAW DFT code. That relaxed the cell's atoms again at its volume, to 0.003 eV/Å, and found its force constants by perturbation theory, at 500 eV and Γ. They were interpolated to 4×4×4 wavevectors, with the long-ranged forces of the Born charges. A mode's diffusivity sums its couplings to the others by the heat flux, and we gave that sum's delta function a Gaussian's standard deviation of 0.89 meV, which is four spacings of the lower half of the modes. The modes have Bose–Einstein statistics, and the structure is frozen at every temperature. Anharmonicity, the long free paths of sound waves, any electrons' heat and a film's interfaces are left out.", "known_error": "It usually reads low, and it failed its check on films. For about 55 bulk oxide glasses at room temperature, it gave a median 0.8 of the measured value, and 0.65 to 1.1 for eight in ten. About a quarter of those were measured as diffusivities, which we multiplied by our own heat capacities. For 19 oxide and nitride films the median was 0.8 too, but that range was 0.5 to 1.6, and it predicted the changes between one laboratory's films no better than assuming none. In–Zn and In–Ga–Zn oxides read 0.45 to 0.75, and no oxide of Hf or Zr could be checked. Other temperatures are nearly unchecked, and the cold values can be much lower still, as Si₃N₄'s was at 100 K.", "at_300_k_w_per_m_k": 0.711, "along_x_y_and_z_at_300_k_w_per_m_k": [0.682, 0.715, 0.735], "by_temperature_w_per_m_k": {"100 K": 0.399, "150 K": 0.529, "200 K": 0.616, "250 K": 0.673, "300 K": 0.711, "400 K": 0.756, "500 K": 0.78, "600 K": 0.794}}, "dielectric_response": {"method": "Perturbation theory in r²SCAN+rVV10 by our DFT code, on a shifted 2×2×2 mesh, with the ions' part from the harmonic modes at Γ. One soft mode can dominate that part in a cell.", "known_error": "These weren't themselves checked against measurements. In 356 oxide cells both constants were a median 2% above those of a method in VASP, whose static constant erred by about 25% against measured oxides. That one was 1.6 to 1.8 times too high for five of nine films with much La or Zr, and only 0.4 to 0.6 of the four highest measured constants, those of Nb₂O₅, SrTa₂O₆, LaLuO₃ and a bismuth borate.", "electronic_dielectric_constant": 4.04, "static_dielectric_constant": 22.2, "mean_born_charges_e": {"Hf": 4.74, "La": 4.08, "O": -2.46, "Si": 3.11}}, "notes_on_the_results": {"remarks": ["1 of the 6 melts showed Bragg peaks at first, and ended amorphous only when cooled again, faster."]}, "run_times": ["r²SCAN+rVV10 relaxation, perturbation theory with a field and Allen–Feldman sums in our DFT code (101 atoms): 780 s on 16 vCPUs (AMD EPYC)."]}